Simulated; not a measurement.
{"material": "amorphous C₆₅H₂₂Si₁₃ at 2.106 g/cm³", "family": "covalent amorphous films", "design": {"base": "C", "second": "Si", "second_percent": 13, "third": "H", "third_percent": 22, "fourth": null, "fourth_percent": 0, "packing": 78}, "nominal_atomic_percent": {"C": 65.0, "H": 22.0, "Si": 13.0}, "method": "One cell of this glass, which learned potentials quenched from the melt and DFT then relaxed. One cell's values scatter about the glass's. Springs hindered gas molecules from forming while it was hot, and where there is Si they also hinder any O from bonding to C or H. The density is an input. So fast a quench leaves far more dangling bonds than a real film has, and the composition may really crystallise or unmix. VASP then calculated the cells in r²SCAN+rVV10 at one k-point, without spin. A cell counts as relaxed if no force is over 0.15 eV/Å. A learned potential proposes how the ions follow a strain or a field, and directions in which it slides are pinned. That can leave one cell's modulus a fifth too high. The moduli are Voigt's averages, an upper bound. Neighbours are counted within 0.4 Å of the sum of their covalent radii but not across four-membered rings, and their means are over the atoms other than hydrogen. The mean bond length averages each kind of bond's median, and leaves out bonds to hydrogen. The formation energy is from the elements' crystals and molecules, whose runs had their own cutoff and k-meshes, with no correction. The electrons' responses are plain r²SCAN's. The spectrum is of independent electrons on a finer mesh, with the empty bands raised by HSE06's shift. The index is at 633 nm, from ε∞ in a finite field, with that spectrum's dispersion. A defect's absorption can pull a cell's index below √ε∞.", "check_against_measurements": {"summary": "Against measurements on deposited films, at their measured densities, this method's mean error, and its root-mean-square error in a change, were: Young's modulus 15% high and 31% (9 cases, and 4 with no value); index 31% high and 76% (10 cases, and 7 with no value); dielectric constant κ 4% low and 23% (13 cases, and 1 with no value). Over amorphous materials of all sorts, they were 1% high and 2% for 50 bond lengths, and 1% high and 13% for 53 coordination numbers. The index did no better than predicting no change. No formation energy or thermal conductivity was compared.", "properties": {"Young's modulus": {"bar": "missed, with an error in a change of 31%, against a bar of 22% and 143% for predicting no change", "least_change_taken_as_resolved": "37%"}, "dielectric constant κ": {"bar": "missed, with an error in a change of 23%, against a bar of 15% and 40% for predicting no change", "least_change_taken_as_resolved": "27%"}, "mean bond length": {"bar": "missed, with an error in a change of 2.7% among films, against a bar of 2% and 22% for predicting no change", "least_change_taken_as_resolved": "4%"}, "mean coordination number": {"bar": "missed, with an error in a change of 13% (15% among films), against a bar of 10% and 69% for predicting no change", "least_change_taken_as_resolved": "17%"}}, "failed": {"refractive index": "an error in a change of 76%, against a bar of 3.5% and 18% for predicting no change"}}, "atoms_in_the_cell": {"C": 77, "H": 26, "Si": 15}, "density_g_per_cm3": 2.106, "youngs_modulus_gpa": 159.218, "mean_coordination": 3.326, "mean_bond_length_angstrom": 1.624, "formation_energy_ev_per_atom": 0.323, "pressure_gpa": 1.648, "bulk_modulus_gpa": 104.319, "shear_modulus_gpa": 63.911, "failures": [], "structure_from_the_learned_potential": {"cubic_cell_side_angstrom": 10.266, "positions_angstrom": {"C": [[1.082, 9.261, 2.201], [8.918, 5.721, 2.856], [8.149, 2.24, 0.568], [3.502, 6.041, 1.424], [2.366, 0.26, 3.912], [2.411, 9.952, 2.529], [8.774, 1.692, 4.95], [9.165, 6.953, 2.282], [1.639, 6.731, 6.805], [1.758, 5.24, 7.004], [7.735, 1.079, 7.536], [0.299, 5.816, 0.632], [4.11, 6.99, 3.799], [2.523, 1.978, 6.681], [5.916, 2.779, 7.228], [0.215, 8.734, 7.106], [3.134, 7.087, 0.351], [7.704, 9.589, 9.388], [6.88, 1.775, 2.819], [1.984, 8.659, 5.445], [9.451, 2.211, 3.803], [6.527, 2.352, 4.2], [0.361, 4.61, 1.523], [9.432, 0.786, 5.797], [4.012, 7.206, 9.516], [2.876, 9.399, 4.697], [2.967, 6.498, 4.684], [5.054, 6.204, 9.46], [7.505, 5.802, 9.56], [8.809, 3.316, 2.992], [3.923, 0.253, 6.879], [1.004, 8.04, 1.352], [5.912, 1.119, 0.611], [0.86, 9.301, 5.997], [7.206, 9.138, 4.539], [8.136, 8.027, 2.553], [7.032, 1.423, 10.178], [9.579, 4.543, 2.541], [4.524, 9.369, 6.48], [7.41, 2.053, 5.278], [2.083, 8.012, 0.378], [3.543, 1.34, 6.005], [8.509, 8.816, 3.834], [0.55, 5.729, 9.556], [7.061, 1.989, 6.684], [0.644, 7.438, 7.535], [7.72, 4.615, 10.244], [4.88, 8.352, 7.447], [2.083, 9.112, 9.796], [4.95, 7.958, 4.375], [7.1, 0.612, 8.858], [3.589, 10.244, 1.902], [5.837, 6.873, 2.006], [6.735, 7.507, 2.872], [0.451, 1.75, 3.528], [2.293, 7.33, 5.736], [0.394, 0.228, 5.404], [4.539, 0.829, 2.589], [4.003, 8.298, 8.624], [2.262, 1.36, 7.948], [7.246, 8.761, 0.265], [10.159, 6.517, 8.429], [0.041, 7.065, 1.396], [6.263, 8.117, 4.011], [8.433, 3.446, 9.934], [9.438, 9.525, 7.692], [4.473, 6.612, 2.47], [8.896, 9.148, 8.926], [1.052, 0.761, 4.299], [8.859, 0.355, 7.016], [5.959, 7.538, 7.21], [4.36, 9.155, 5.006], [7.707, 2.755, 1.969], [7.997, 8.945, 1.366], [5.7, 1.282, 2.015], [3.125, 0.271, 8.064], [3.081, 9.347, 8.858]], "H": [[9.173, 6.842, 8.737], [6.051, 0.422, 8.604], [8.163, 3.771, 3.749], [5.008, 2.181, 7.266], [7.319, 9.162, 5.621], [6.507, 7.72, 6.304], [1.906, 2.774, 6.295], [9.402, 8.403, 9.51], [1.269, 9.82, 9.883], [3.842, 9.836, 0.941], [0.627, 9.019, 3.158], [7.511, 0.886, 2.957], [6.155, 3.02, 8.271], [9.056, 1.617, 0.638], [9.331, 5.312, 5.891], [2.135, 6.173, 4.033], [0.344, 3.691, 0.934], [0.442, 10.056, 1.782], [0.987, 2.119, 2.661], [6.833, 10.124, 4.27], [8.092, 5.672, 3.557], [9.139, 8.19, 4.469], [5.126, 0.619, 0.065], [4.904, 9.969, 4.502], [8.672, 9.798, 1.382], [9.079, 9.703, 3.584]], "Si": [[3.202, 4.859, 5.753], [6.46, 7.026, 0.221], [9.637, 3.255, 8.575], [5.663, 3.973, 4.002], [5.517, 4.453, 6.385], [1.787, 4.564, 8.827], [2.979, 3.247, 0.058], [6.258, 5.967, 8.085], [3.737, 1.533, 4.146], [3.287, 3.683, 3.774], [6.644, 4.311, 1.635], [1.232, 2.083, 9.275], [4.669, 4.823, 0.412], [2.335, 4.593, 1.846], [10.075, 5.061, 7.148]]}}, "structure_relaxed_by_dft": {"cubic_cell_side_angstrom": 10.266, "positions_angstrom": {"C": [[1.088, 9.245, 2.193], [8.965, 5.726, 2.913], [8.145, 2.245, 0.587], [3.502, 6.013, 1.409], [2.358, 0.249, 3.911], [2.406, 9.953, 2.514], [8.774, 1.709, 4.959], [9.188, 6.956, 2.306], [1.651, 6.737, 6.814], [1.755, 5.23, 7.004], [7.739, 1.106, 7.548], [0.268, 5.796, 0.608], [4.112, 6.951, 3.798], [2.543, 1.993, 6.7], [5.911, 2.795, 7.254], [0.232, 8.756, 7.126], [3.135, 7.067, 0.332], [7.707, 9.596, 9.395], [6.886, 1.779, 2.82], [1.981, 8.65, 5.438], [9.446, 2.219, 3.806], [6.52, 2.354, 4.208], [0.357, 4.592, 1.507], [9.457, 0.826, 5.823], [4.003, 7.181, 9.493], [2.865, 9.37, 4.665], [2.963, 6.475, 4.678], [5.079, 6.203, 9.456], [7.511, 5.824, 9.593], [8.801, 3.32, 3.003], [3.93, 0.249, 6.856], [1.01, 8.015, 1.338], [5.907, 1.138, 0.616], [0.878, 9.321, 6.012], [7.189, 9.149, 4.525], [8.146, 8.025, 2.563], [7.031, 1.441, 10.19], [9.597, 4.541, 2.566], [4.51, 9.357, 6.452], [7.407, 2.067, 5.284], [2.086, 7.988, 0.362], [3.552, 1.355, 6.002], [8.507, 8.827, 3.844], [0.526, 5.693, 9.533], [7.056, 1.997, 6.699], [0.64, 7.438, 7.533], [7.74, 4.654, 0.023], [4.866, 8.333, 7.422], [2.085, 9.091, 9.78], [4.954, 7.937, 4.36], [7.098, 0.627, 8.865], [3.567, 0.013, 1.878], [5.852, 6.843, 2.015], [6.76, 7.475, 2.883], [0.447, 1.753, 3.507], [2.306, 7.328, 5.743], [0.413, 0.264, 5.419], [4.536, 0.839, 2.584], [3.988, 8.268, 8.595], [2.266, 1.342, 7.957], [7.229, 8.788, 0.283], [10.136, 6.491, 8.383], [0.041, 7.052, 1.389], [6.276, 8.084, 4.019], [8.426, 3.462, 9.955], [9.46, 9.558, 7.712], [4.473, 6.59, 2.462], [8.904, 9.162, 8.95], [1.053, 0.768, 4.286], [8.889, 0.396, 7.046], [5.977, 7.558, 7.198], [4.355, 9.133, 4.979], [7.693, 2.767, 1.982], [8.006, 8.944, 1.375], [5.702, 1.288, 2.014], [3.135, 0.254, 8.053], [3.073, 9.317, 8.834]], "H": [[9.155, 6.829, 8.703], [6.039, 0.456, 8.622], [8.146, 3.77, 3.755], [4.996, 2.2, 7.309], [7.283, 9.215, 5.611], [6.524, 7.75, 6.289], [1.928, 2.799, 6.321], [9.411, 8.4, 9.517], [1.302, 9.834, 9.913], [3.806, 9.893, 0.897], [0.622, 9.011, 3.151], [7.528, 0.894, 2.965], [6.158, 3.041, 8.298], [9.056, 1.622, 0.667], [9.39, 5.393, 5.815], [2.119, 6.172, 4.027], [0.292, 3.672, 0.924], [0.448, 10.03, 1.747], [0.974, 2.125, 2.631], [6.8, 10.121, 4.213], [8.144, 5.68, 3.626], [9.123, 8.2, 4.498], [5.116, 0.639, 0.063], [4.909, 9.952, 4.493], [8.717, 9.773, 1.37], [9.078, 9.717, 3.593]], "Si": [[3.186, 4.846, 5.763], [6.433, 7.05, 0.233], [9.685, 3.327, 8.64], [5.645, 4.002, 4.014], [5.492, 4.468, 6.395], [1.806, 4.548, 8.838], [2.978, 3.201, 0.061], [6.3, 5.985, 8.082], [3.732, 1.537, 4.141], [3.27, 3.696, 3.777], [6.609, 4.311, 1.655], [1.188, 1.957, 9.333], [4.656, 4.795, 0.371], [2.325, 4.578, 1.837], [10.075, 5.046, 7.098]]}}, "run_times": ["melt and quenches on learned NEPs in LAMMPS, and an anneal on PET-MAD-S 1.6, 6 runs (117 to 120 atoms): 5,573 to 6,009 s each on 4 vCPUs (AMD EPYC).", "r²SCAN+rVV10 relaxation in VASP, 5 runs (117 to 120 atoms): 386 to 684 s each on 16 vCPUs (AMD EPYC, Intel Xeon).", "a step, with no result, 4 runs: 47 to 3,603 s each on 16 vCPUs (AMD EPYC, Intel Xeon).", "r²SCAN+rVV10 elastic constants in VASP, 5 runs (117 to 120 atoms): 621 to 948 s each on 16 vCPUs (AMD EPYC, Intel Xeon).", "HSE06 levels in VASP, 4 runs (117 to 120 atoms): 79 to 207 s each on 16 vCPUs (AMD EPYC).", "r²SCAN optical spectrum in VASP, 4 runs (117 to 120 atoms): 260 to 521 s each on 16 vCPUs (AMD EPYC)."]}